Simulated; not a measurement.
{"material": "HfRh on Si(110)", "family": "metallic compounds on silicon and germanium", "design": {"semiconductor": "Si", "face": "(110)", "contact": "HfRh"}, "name": "HfRh on Si(110)", "semiconductor": "Si", "semiconductor_face": "(110)", "contact": "HfRh", "contact_structure": "relaxed from COD 1522742", "contact_space_group": "Pm-3m", "spin": "none, so any magnetic order is left out", "terminating_element": null, "segregated_element": null, "method": "Periodic cells of alternating semiconductor and contact, each with two interfaces and its own orientation of the contact, which takes the strain. The learned potential PET-MAD chose each cell's endings and arrangement. Our DFT code then relaxed all but the semiconductor's middle in r²SCAN (PAW, 480 eV). A barrier joins r²SCAN's Fermi level to the bulk's HSE06 band edges through the electrostatic potential in that middle, with spin–orbit coupling in the valence edge. It and the interface energy are means of the cell's two interfaces. The interface energy is against the bulk semiconductor and the strained contact, whose strain energy is the learned potential's, at the chemical potentials given, which are in the middle of any range that is left free, and against the pure element for any added atoms. That with no reservoir has each cell at the potentials that favour it least, of those that the two crystals allow. A relaxation has settled once its forces are under 0.12 eV/Å and the next step promises under 0.03 eV, or once they are under 0.35 eV/Å and two steps have gained under 0.03 eV.", "check_against_measurements": {"summary": "This method failed its comparison with measurements on such contacts. Against published barriers of 12 compound contacts on Si and Ge, half of them sputtered nitrides and most with one reading, it was 0.30 eV off (root mean square). The difference between two contacts was 0.36 eV off, which is worse than the 0.26 eV of predicting none, and had the right sign in only 7 of 18 pairs that differ by 0.2 eV or more. Three of the nitrides, including the worst miss, had an amorphous layer at the interface, which the calculation lacks, but it fails without them too. SiGe and interface energies are unchecked. So these values are this method's, and aren't known to be a real contact's.", "properties": {}}, "notes": ["every interface is clean and at 0 K; the search lets the outer 3 to 4 Å of each crystal mix, which for a reactive metal can take up most or all of the contact, as that may be only 11 Å thick", "the search is short and can miss the lowest arrangement, and the barriers have no image lowering or band bending", "the k-mesh is shifted to leave out the zone's centre, so states at a band's very edge aren't sampled; a negative barrier means that the Fermi level lies in the band, and its size is rough", "VASP supplied the band edges' small steps from the k-mesh to the true extrema, and the spin–orbit shift"], "caution": "Some of these results are doubtful; see the notes after them.", "electron_barrier_eV": 0.49, "hole_barrier_eV": 0.63, "hse06_band_gap_eV": 1.12, "interface_energy_J_per_m2": -0.03, "interface_energy_with_no_reservoir_J_per_m2": 0.7, "values_are": "means over the cells", "cells_without_a_result": 0, "barrier_standard_error_eV": 0.08, "barrier_standard_error_is": "from the difference between a cell's two interfaces", "chemical_potentials_against_the_elements_eV": {"Si": 0.0, "Hf": -0.87, "Rh": -0.87}, "cells": [{"contact_face": "(100)", "contact_strains_percent": [2.4, -3.5], "area_angstrom2": 62.8, "formula": "Hf25Rh33Si84", "electron_barrier_eV": 0.46, "hole_barrier_eV": 0.66, "interface_energy_J_per_m2": -0.01, "rough_electron_barriers_at_the_semiconductors_upper_and_lower_faces_from_the_field_in_its_middle_eV": [0.78, 0.13], "k_mesh": [4, 4, 1], "largest_force_eV_per_angstrom": 0.097, "relaxation_settled": true, "thickest_mixed_layer_angstrom": 1.8, "contact_atoms": 58, "contact_atoms_over_3.6_angstrom_from_the_semiconductors": 30, "structure_from_the_learned_potential": {"lattice_angstrom": [[3.846, 5.44, 0.0], [-7.693, 5.44, 0.0], [0.669, 0.931, 41.334]], "species": ["Hf", "Hf", "Hf", "Hf", "Hf", "Hf", "Rh", "Rh", "Rh", "Rh", "Rh", "Rh", "Si", "Si", "Si", "Si", "Si", "Si", "Rh", "Hf", "Si", "Si", "Si", "Si", "Si", "Si", "Si", "Si", "Si", "Si", "Si", "Si", "Si", "Si", "Si", "Si", "Si", "Si", "Si", "Si", "Si", "Si", "Si", "Si", "Si", "Si", "Si", "Si", "Si", "Si", "Si", "Si", "Si", "Si", "Si", "Si", "Si", "Si", "Si", "Si", "Si", "Si", "Si", "Si", "Si", "Si", "Si", "Si", "Si", "Si", "Si", "Si", "Si", "Si", "Si", "Si", "Si", "Si", "Si", "Si", "Si", "Si", "Si", "Si", "Si", "Si", "Si", "Si", "Si", "Si", "Si", "Si", "Rh", "Rh", "Si", "Si", "Si", "Si", "Si", "Si", "Rh", "Rh", "Rh", "Rh", "Rh", "Rh", "Hf", "Hf", "Hf", "Hf", "Hf", "Hf", "Rh", "Rh", "Rh", "Rh", "Rh", "Rh", "Hf", "Hf", "Hf", "Hf", "Hf", "Hf", "Rh", "Rh", "Rh", "Rh", "Rh", "Rh", "Hf", "Hf", "Hf", "Hf", "Hf", "Hf", "Rh", "Rh", "Rh", "Rh", "Rh", "Rh"], "cartesian_positions_angstrom": [[-3.929, 9.497, -16.829], [-1.496, 7.714, -16.885], [-6.024, 6.88, -16.722], [-3.441, 5.007, -16.655], [1.089, 5.929, -16.411], [-0.904, 3.256, -15.909], [-0.327, 0.607, -15.165], [1.842, 3.621, -15.138], [-3.838, 7.166, -15.06], [-5.54, 4.822, -14.92], [-3.61, 2.8, -14.985], [-1.393, 5.896, -14.913], [-1.9, 8.019, -13.934], [-3.838, 9.521, -13.882], [-3.344, 4.966, -13.848], [0.354, 4.833, -13.812], [-2.002, 1.563, -13.805], [-5.798, 6.863, -13.775], [0.007, 2.581, -13.164], [-0.195, 6.77, -12.138], [-3.688, 4.222, -11.609], [-1.811, 2.708, -11.543], [-4.035, 9.481, -11.539], [-5.769, 7.925, -11.516], [-1.967, 8.498, -11.499], [0.142, 4.134, -11.43], [-1.889, 6.889, -9.667], [-3.774, 5.473, -9.629], [3.792, 5.408, -9.632], [-1.898, 1.391, -9.589], [-5.786, 6.692, -9.571], [0.014, 5.49, -9.53], [-5.775, 8.122, -7.696], [-3.812, 4.123, -7.698], [-1.886, 8.207, -7.708], [-3.864, 9.492, -7.71], [-1.932, 2.74, -7.668], [0.006, 4.062, -7.658], [-1.912, 6.818, -5.787], [-5.777, 6.79, -5.761], [-1.915, 1.355, -5.765], [-3.836, 5.46, -5.764], [-0.002, -0.015, -5.781], [0.001, 5.452, -5.759], [-3.846, 4.08, -3.846], [-3.846, 9.519, -3.846], [0.0, 4.08, -3.846], [-1.923, 8.159, -3.846], [1.923, 2.72, -3.846], [-1.923, 2.72, -3.846], [-1.923, 6.8, -1.923], [-5.77, 6.8, -1.923], [-1.923, 1.36, -1.923], [-3.846, 5.44, -1.923], [0.0, 0.0, -1.923], [0.0, 5.44, -1.923], [-3.846, 4.08, 0.0], [-3.846, 9.519, 0.0], [0.0, 4.08, 0.0], [-1.923, 8.159, 0.0], [1.923, 2.72, 0.0], [-1.923, 2.72, 0.0], [-1.923, 6.8, 1.923], [-5.77, 6.8, 1.923], [-1.923, 1.36, 1.923], [-3.846, 5.44, 1.923], [0.0, 0.0, 1.923], [0.0, 5.44, 1.923], [-3.846, 4.08, 3.846], [-3.846, 9.519, 3.846], [0.0, 4.08, 3.846], [-1.923, 8.159, 3.846], [1.923, 2.72, 3.846], [-1.923, 2.72, 3.846], [-1.929, 6.743, 5.702], [-5.758, 6.84, 5.794], [-1.945, 1.357, 5.809], [-3.855, 5.428, 5.77], [0.01, 0.046, 5.75], [-0.017, 5.406, 5.799], [1.949, 2.872, 7.663], [-3.858, 3.999, 7.645], [-1.937, 8.109, 7.56], [-3.766, 9.569, 7.651], [-0.081, 4.076, 7.771], [-1.936, 2.614, 7.835], [-4.505, 5.047, 9.615], [-5.734, 7.103, 9.623], [-7.397, 5.4, 9.649], [-1.803, 7.104, 9.664], [1.961, 6.503, 9.706], [-0.115, 5.366, 9.76], [-2.048, 9.199, 10.993], [-3.643, 6.654, 11.079], [-5.479, 7.893, 11.907], [-0.311, 4.376, 11.999], [-3.864, 4.486, 12.022], [-1.911, 1.349, 12.038], [-3.711, 10.659, 12.164], [-1.686, 7.298, 12.194], [1.914, 4.468, 13.133], [0.168, 2.148, 13.026], [-5.462, 5.717, 13.261], [-2.256, 3.392, 13.273], [-3.415, 8.464, 13.362], [-0.038, 6.359, 13.404], [-2.807, 5.942, 14.4], [-0.86, 8.692, 14.586], [-5.462, 7.789, 14.895], [-0.226, 4.198, 14.935], [-3.448, 10.48, 15.043], [-1.945, 1.422, 15.026], [1.984, 4.559, 16.666], [-3.113, 8.091, 16.297], [-0.493, 6.492, 16.395], [0.144, 1.957, 16.778], [-4.903, 5.536, 16.288], [-2.505, 3.701, 16.356], [-5.297, 7.764, 18.177], [-2.751, 5.959, 17.914], [-0.217, 4.19, 18.283], [-3.41, 10.5, 18.2], [-0.904, 8.733, 17.917], [1.704, 6.906, 18.226], [2.026, 4.698, 19.907], [-3.104, 8.204, 19.753], [-0.552, 6.524, 19.64], [0.037, 1.887, 19.934], [-4.976, 5.541, 19.725], [-2.528, 3.702, 19.668], [-5.35, 7.799, 21.384], [-2.671, 5.918, 21.317], [-0.202, 4.164, 21.62], [-3.413, 10.511, 21.387], [-0.842, 8.698, 21.286], [1.628, 6.936, 21.609], [2.06, 4.652, 23.138], [-3.104, 8.112, 22.918], [-0.483, 6.234, 23.342], [0.083, 1.881, 23.135], [-4.898, 5.559, 22.885], [-2.285, 3.715, 23.287]]}, "structure_relaxed_in_r2scan": {"lattice_angstrom": [[3.846, 5.44, 0.0], [-7.693, 5.44, 0.0], [0.733, 0.888, 41.499]], "species": ["Hf", "Hf", "Hf", "Hf", "Hf", "Hf", "Rh", "Rh", "Rh", "Rh", "Rh", "Rh", "Si", "Si", "Si", "Si", "Si", "Si", "Rh", "Hf", "Si", "Si", "Si", "Si", "Si", "Si", "Si", "Si", "Si", "Si", "Si", "Si", "Si", "Si", "Si", "Si", "Si", "Si", "Si", "Si", "Si", "Si", "Si", "Si", "Si", "Si", "Si", "Si", "Si", "Si", "Si", "Si", "Si", "Si", "Si", "Si", "Si", "Si", "Si", "Si", "Si", "Si", "Si", "Si", "Si", "Si", "Si", "Si", "Si", "Si", "Si", "Si", "Si", "Si", "Si", "Si", "Si", "Si", "Si", "Si", "Si", "Si", "Si", "Si", "Si", "Si", "Si", "Si", "Si", "Si", "Si", "Si", "Rh", "Rh", "Si", "Si", "Si", "Si", "Si", "Si", "Rh", "Rh", "Rh", "Rh", "Rh", "Rh", "Hf", "Hf", "Hf", "Hf", "Hf", "Hf", "Rh", "Rh", "Rh", "Rh", "Rh", "Rh", "Hf", "Hf", "Hf", "Hf", "Hf", "Hf", "Rh", "Rh", "Rh", "Rh", "Rh", "Rh", "Hf", "Hf", "Hf", "Hf", "Hf", "Hf", "Rh", "Rh", "Rh", "Rh", "Rh", "Rh"], "cartesian_positions_angstrom": [[-3.946, 9.492, -16.869], [-1.523, 7.73, -16.886], [-6.029, 6.872, -16.742], [-3.44, 5.006, -16.712], [1.083, 5.942, -16.457], [-0.928, 3.281, -15.881], [-0.321, 0.621, -15.197], [1.827, 3.607, -15.156], [-3.854, 7.159, -15.058], [-5.55, 4.815, -14.957], [-3.6, 2.807, -14.995], [-1.393, 5.898, -14.911], [-1.898, 8.015, -13.935], [-3.821, 9.504, -13.926], [-3.365, 4.993, -13.872], [0.368, 4.842, -13.82], [-1.992, 1.568, -13.83], [-5.786, 6.822, -13.781], [0.033, 2.561, -13.13], [-0.176, 6.791, -12.175], [-3.675, 4.225, -11.635], [-1.803, 2.698, -11.532], [-4.03, 9.5, -11.572], [-5.744, 7.92, -11.516], [-1.965, 8.492, -11.488], [0.188, 4.129, -11.422], [-1.908, 6.878, -9.669], [-3.786, 5.453, -9.637], [3.785, 5.405, -9.644], [-1.908, 1.393, -9.594], [-5.792, 6.694, -9.573], [-0.004, 5.462, -9.529], [-5.776, 8.114, -7.695], [-3.815, 4.115, -7.698], [-1.892, 8.195, -7.716], [-3.866, 9.492, -7.723], [-1.936, 2.722, -7.662], [0.003, 4.054, -7.644], [-1.917, 6.82, -5.787], [-5.78, 6.791, -5.759], [-1.915, 1.349, -5.757], [-3.841, 5.454, -5.767], [-0.002, -0.026, -5.786], [-0.002, 5.449, -5.753], [-3.846, 4.08, -3.846], [-3.846, 9.519, -3.846], [0.0, 4.08, -3.846], [-1.923, 8.159, -3.846], [1.923, 2.72, -3.846], [-1.923, 2.72, -3.846], [-1.923, 6.8, -1.923], [-5.77, 6.8, -1.923], [-1.923, 1.36, -1.923], [-3.846, 5.44, -1.923], [0.0, 0.0, -1.923], [0.0, 5.44, -1.923], [-3.846, 4.08, 0.0], [-3.846, 9.519, 0.0], [0.0, 4.08, 0.0], [-1.923, 8.159, 0.0], [1.923, 2.72, 0.0], [-1.923, 2.72, 0.0], [-1.923, 6.8, 1.923], [-5.77, 6.8, 1.923], [-1.923, 1.36, 1.923], [-3.846, 5.44, 1.923], [0.0, 0.0, 1.923], [0.0, 5.44, 1.923], [-3.846, 4.08, 3.846], [-3.846, 9.519, 3.846], [0.0, 4.08, 3.846], [-1.923, 8.159, 3.846], [1.923, 2.72, 3.846], [-1.923, 2.72, 3.846], [-1.928, 6.74, 5.7], [-5.756, 6.842, 5.789], [-1.946, 1.352, 5.801], [-3.858, 5.43, 5.758], [0.011, 0.047, 5.738], [-0.016, 5.399, 5.797], [1.956, 2.864, 7.659], [-3.852, 3.989, 7.621], [-1.95, 8.106, 7.565], [-3.77, 9.578, 7.632], [-0.078, 4.064, 7.76], [-1.938, 2.611, 7.811], [-4.445, 5.051, 9.598], [-5.745, 7.076, 9.611], [-7.454, 5.437, 9.588], [-1.831, 7.086, 9.663], [1.937, 6.524, 9.686], [-0.132, 5.362, 9.742], [-2.107, 9.246, 10.935], [-3.652, 6.644, 11.128], [-5.479, 7.903, 11.901], [-0.309, 4.382, 11.992], [-3.908, 4.446, 12.004], [-1.901, 1.373, 12.02], [-3.782, 10.701, 12.11], [-1.652, 7.38, 12.165], [1.889, 4.467, 13.132], [0.164, 2.182, 13.038], [-5.515, 5.683, 13.227], [-2.269, 3.411, 13.263], [-3.352, 8.561, 13.354], [-0.042, 6.392, 13.375], [-2.815, 5.972, 14.273], [-0.854, 8.712, 14.592], [-5.409, 7.796, 14.833], [-0.239, 4.205, 14.888], [-3.443, 10.542, 15.041], [-1.964, 1.433, 15.011], [1.958, 4.511, 16.565], [-3.097, 8.151, 16.305], [-0.513, 6.479, 16.411], [0.18, 2.019, 16.668], [-4.876, 5.53, 16.287], [-2.46, 3.738, 16.405], [-5.288, 7.795, 18.188], [-2.786, 6.014, 17.982], [-0.208, 4.21, 18.281], [-3.445, 10.554, 18.245], [-0.918, 8.772, 17.972], [1.721, 6.909, 18.203], [2.074, 4.725, 19.957], [-3.078, 8.333, 19.821], [-0.56, 6.578, 19.592], [0.053, 1.874, 19.993], [-5.066, 5.506, 19.83], [-2.573, 3.723, 19.617], [-5.302, 7.787, 21.464], [-2.645, 5.916, 21.403], [-0.208, 4.172, 21.658], [-3.399, 10.507, 21.492], [-0.795, 8.683, 21.402], [1.646, 6.926, 21.615], [2.088, 4.561, 23.255], [-3.063, 8.072, 23.078], [-0.382, 6.201, 23.488], [0.17, 1.879, 23.234], [-4.862, 5.554, 23.04], [-2.231, 3.632, 23.42]]}}, {"contact_face": "(100)", "contact_strains_percent": [4.7, -5.6], "area_angstrom2": 83.7, "formula": "Hf32Rh44Si104", "electron_barrier_eV": 0.7, "hole_barrier_eV": 0.41, "interface_energy_J_per_m2": -0.2, "k_mesh": [4, 2, 1], "largest_force_eV_per_angstrom": 0.062, "relaxation_settled": true, "thickest_mixed_layer_angstrom": 1.2, "contact_atoms": 76, "contact_atoms_over_3.6_angstrom_from_the_semiconductors": 40, "structure_from_the_learned_potential": {"lattice_angstrom": [[3.846, 5.44, 0.0], [-11.539, 5.44, 0.0], [-0.249, 0.883, 39.521]], "species": ["Hf", "Hf", "Hf", "Hf", "Hf", "Hf", "Hf", "Hf", "Rh", "Rh", "Rh", "Rh", "Rh", "Rh", "Rh", "Rh", "Si", "Si", "Si", "Si", "Si", "Si", "Si", "Si", "Rh", "Rh", "Si", "Si", "Si", "Si", "Si", "Si", "Si", "Si", "Si", "Si", "Si", "Si", "Si", "Si", "Si", "Si", "Si", "Si", "Si", "Si", "Si", "Si", "Si", "Si", "Si", "Si", "Si", "Si", "Si", "Si", "Si", "Si", "Si", "Si", "Si", "Si", "Si", "Si", "Si", "Si", "Si", "Si", "Si", "Si", "Si", "Si", "Si", "Si", "Si", "Si", "Si", "Si", "Si", "Si", "Si", "Si", "Si", "Si", "Si", "Si", "Si", "Si", "Si", "Si", "Si", "Si", "Si", "Si", "Si", "Si", "Si", "Si", "Si", "Si", "Si", "Si", "Si", "Si", "Si", "Si", "Si", "Si", "Si", "Si", "Si", "Si", "Si", "Si", "Rh", "Rh", "Si", "Si", "Si", "Si", "Si", "Si", "Si", "Si", "Rh", "Rh", "Rh", "Rh", "Rh", "Rh", "Rh", "Rh", "Hf", "Hf", "Hf", "Hf", "Hf", "Hf", "Hf", "Hf", "Rh", "Rh", "Rh", "Rh", "Rh", "Rh", "Rh", "Rh", "Hf", "Hf", "Hf", "Hf", "Hf", "Hf", "Hf", "Hf", "Rh", "Rh", "Rh", "Rh", "Rh", "Rh", "Rh", "Rh", "Hf", "Hf", "Hf", "Hf", "Hf", "Hf", "Hf", "Hf", "Rh", "Rh", "Rh", "Rh", "Rh", "Rh", "Rh", "Rh"], "cartesian_positions_angstrom": [[0.46, 5.369, -14.945], [-7.777, 4.148, -15.0], [-6.073, 7.054, -15.049], [-1.56, 2.725, -14.797], [-3.984, 4.77, -14.89], [-1.727, 7.395, -14.856], [-8.567, 8.889, -14.507], [-10.483, 6.199, -14.449], [2.23, 6.018, -13.188], [-5.875, 9.101, -13.266], [-7.963, 6.18, -13.323], [0.434, 3.466, -13.143], [-3.802, 7.206, -13.261], [-1.924, 5.01, -13.158], [-3.633, 2.685, -12.935], [-5.949, 4.171, -12.925], [-7.604, 10.217, -12.2], [-9.463, 7.599, -12.129], [-5.916, 6.744, -12.195], [0.154, 5.651, -12.047], [-1.545, 2.75, -11.85], [-3.94, 4.958, -11.917], [-1.847, 7.386, -11.91], [-7.996, 4.281, -11.798], [0.19, 1.335, -11.019], [-7.532, 8.21, -11.068], [-9.327, 6.998, -9.705], [-7.769, 10.285, -9.742], [0.086, 5.675, -9.667], [-7.804, 5.205, -9.583], [-1.798, 1.522, -9.637], [-5.973, 6.703, -9.629], [-3.892, 5.528, -9.628], [-1.952, 6.857, -9.608], [0.073, 4.164, -7.795], [-5.834, 8.05, -7.66], [-3.839, 4.098, -7.747], [1.94, 2.738, -7.681], [-1.849, 2.815, -7.706], [-5.771, 2.754, -7.694], [-7.669, 9.494, -7.571], [-7.77, 3.962, -7.635], [-5.78, 6.736, -5.735], [-1.907, 6.801, -5.785], [-9.616, 6.81, -5.765], [-1.911, 1.413, -5.791], [-7.724, 5.409, -5.769], [-3.828, 5.426, -5.784], [-11.543, 5.486, -5.735], [0.03, 5.458, -5.802], [-7.693, 4.08, -3.846], [-3.846, 4.08, -3.846], [-7.693, 9.519, -3.846], [0.0, 4.08, -3.846], [-5.77, 8.159, -3.846], [-5.77, 2.72, -3.846], [-9.616, 8.159, -3.846], [-1.923, 2.72, -3.846], [-5.77, 6.8, -1.923], [-1.923, 6.8, -1.923], [-9.616, 6.8, -1.923], [-1.923, 1.36, -1.923], [-7.693, 5.44, -1.923], [-3.846, 5.44, -1.923], [-11.539, 5.44, -1.923], [0.0, 5.44, -1.923], [-7.693, 4.08, 0.0], [-3.846, 4.08, 0.0], [-7.693, 9.519, 0.0], [0.0, 4.08, 0.0], [-5.77, 8.159, 0.0], [-5.77, 2.72, 0.0], [-9.616, 8.159, 0.0], [-1.923, 2.72, 0.0], [-5.77, 6.8, 1.923], [-1.923, 6.8, 1.923], [-9.616, 6.8, 1.923], [-1.923, 1.36, 1.923], [-7.693, 5.44, 1.923], [-3.846, 5.44, 1.923], [-11.539, 5.44, 1.923], [0.0, 5.44, 1.923], [-7.693, 4.08, 3.846], [-3.846, 4.08, 3.846], [-7.693, 9.519, 3.846], [0.0, 4.08, 3.846], [-5.77, 8.159, 3.846], [-5.77, 2.72, 3.846], [-9.616, 8.159, 3.846], [-1.923, 2.72, 3.846], [-5.79, 6.742, 5.75], [-1.915, 6.802, 5.78], [-9.632, 6.808, 5.768], [-1.912, 1.385, 5.771], [-7.737, 5.414, 5.779], [-3.836, 5.429, 5.784], [-11.541, 5.458, 5.742], [0.018, 5.452, 5.793], [-1.859, 2.782, 7.672], [-7.666, 9.466, 7.597], [-7.779, 3.986, 7.663], [-5.786, 2.764, 7.681], [-3.825, 4.082, 7.728], [1.92, 2.718, 7.699], [-5.815, 8.033, 7.702], [0.046, 4.151, 7.774], [-1.842, 1.448, 9.573], [-5.907, 6.585, 9.611], [-1.987, 6.927, 9.63], [0.01, 5.68, 9.623], [-3.811, 5.437, 9.664], [-7.828, 5.185, 9.662], [-7.894, 10.456, 9.678], [-9.464, 6.917, 9.713], [-7.702, 8.302, 10.949], [0.061, 1.444, 11.107], [-2.126, 7.776, 11.867], [-3.512, 4.645, 11.908], [-7.85, 4.094, 11.86], [0.226, 5.543, 11.936], [-5.998, 6.963, 11.978], [-1.684, 2.824, 11.949], [-9.558, 7.722, 12.119], [-7.76, 10.249, 12.152], [-5.668, 4.647, 12.91], [-3.84, 2.376, 12.916], [-8.037, 6.202, 13.125], [-3.992, 7.119, 13.253], [-5.99, 9.149, 13.19], [-1.739, 5.519, 13.304], [0.327, 3.543, 13.185], [2.139, 6.003, 13.312], [-10.586, 6.234, 14.369], [-8.66, 8.98, 14.551], [-1.724, 7.679, 14.891], [-3.893, 4.99, 14.878], [-6.229, 7.02, 14.835], [-1.69, 2.816, 14.832], [-7.918, 4.186, 14.853], [0.36, 5.378, 15.118], [-8.489, 6.52, 16.173], [0.741, 2.887, 16.088], [-1.826, 5.494, 16.647], [-4.185, 7.37, 16.543], [-6.532, 9.484, 16.242], [2.715, 6.056, 16.341], [-3.57, 2.977, 16.748], [-6.0, 4.825, 16.659], [-8.923, 9.233, 17.874], [0.519, 6.06, 18.111], [-2.007, 7.933, 18.102], [-8.325, 4.351, 18.073], [-10.48, 6.424, 18.057], [-1.142, 3.212, 18.114], [-3.915, 5.184, 18.265], [-6.585, 7.151, 18.082], [-8.639, 7.216, 19.968], [0.765, 3.862, 19.957], [-1.662, 5.727, 19.78], [-4.27, 7.576, 19.728], [-6.694, 9.441, 19.541], [2.72, 6.108, 19.557], [-3.49, 2.811, 19.734], [-6.304, 5.034, 19.753], [-8.541, 9.54, 21.616], [0.627, 6.15, 21.407], [-2.014, 8.087, 21.257], [-8.619, 4.654, 21.332], [-10.807, 6.89, 21.46], [-1.458, 3.486, 21.406], [-3.938, 5.378, 21.382], [-6.451, 7.238, 21.44], [-8.66, 7.329, 23.187], [0.59, 3.838, 23.233], [-1.859, 5.835, 22.978], [-4.13, 7.854, 22.932], [-6.666, 10.393, 23.393], [2.536, 6.713, 23.322], [-3.72, 3.066, 22.859], [-6.129, 4.827, 22.715]]}, "structure_relaxed_in_r2scan": {"lattice_angstrom": [[3.846, 5.44, 0.0], [-11.539, 5.44, 0.0], [-0.167, 1.407, 39.636]], "species": ["Hf", "Hf", "Hf", "Hf", "Hf", "Hf", "Hf", "Hf", "Rh", "Rh", "Rh", "Rh", "Rh", "Rh", "Rh", "Rh", "Si", "Si", "Si", "Si", "Si", "Si", "Si", "Si", "Rh", "Rh", "Si", "Si", "Si", "Si", "Si", "Si", "Si", "Si", "Si", "Si", "Si", "Si", "Si", "Si", "Si", "Si", "Si", "Si", "Si", "Si", "Si", "Si", "Si", "Si", "Si", "Si", "Si", "Si", "Si", "Si", "Si", "Si", "Si", "Si", "Si", "Si", "Si", "Si", "Si", "Si", "Si", "Si", "Si", "Si", "Si", "Si", "Si", "Si", "Si", "Si", "Si", "Si", "Si", "Si", "Si", "Si", "Si", "Si", "Si", "Si", "Si", "Si", "Si", "Si", "Si", "Si", "Si", "Si", "Si", "Si", "Si", "Si", "Si", "Si", "Si", "Si", "Si", "Si", "Si", "Si", "Si", "Si", "Si", "Si", "Si", "Si", "Si", "Si", "Rh", "Rh", "Si", "Si", "Si", "Si", "Si", "Si", "Si", "Si", "Rh", "Rh", "Rh", "Rh", "Rh", "Rh", "Rh", "Rh", "Hf", "Hf", "Hf", "Hf", "Hf", "Hf", "Hf", "Hf", "Rh", "Rh", "Rh", "Rh", "Rh", "Rh", "Rh", "Rh", "Hf", "Hf", "Hf", "Hf", "Hf", "Hf", "Hf", "Hf", "Rh", "Rh", "Rh", "Rh", "Rh", "Rh", "Rh", "Rh", "Hf", "Hf", "Hf", "Hf", "Hf", "Hf", "Hf", "Hf", "Rh", "Rh", "Rh", "Rh", "Rh", "Rh", "Rh", "Rh"], "cartesian_positions_angstrom": [[0.306, 5.427, -14.911], [-7.808, 4.345, -15.12], [-5.909, 7.104, -15.094], [-1.581, 2.639, -14.763], [-4.253, 4.36, -14.928], [-2.308, 7.122, -14.942], [-8.588, 8.949, -14.526], [-10.524, 6.228, -14.432], [2.134, 5.973, -13.184], [-5.971, 9.187, -13.334], [-7.97, 6.261, -13.316], [0.399, 3.456, -13.176], [-3.851, 7.469, -12.956], [-1.994, 5.0, -13.336], [-3.645, 2.669, -12.87], [-5.949, 4.249, -12.974], [-7.672, 10.21, -12.162], [-9.45, 7.673, -12.135], [-5.901, 6.653, -12.189], [0.006, 5.624, -12.032], [-1.586, 2.754, -11.834], [-3.938, 5.001, -11.927], [-1.817, 7.488, -11.827], [-8.049, 4.296, -11.855], [0.181, 1.381, -11.088], [-7.49, 8.188, -11.065], [-9.346, 7.025, -9.72], [-7.827, 10.366, -9.724], [0.055, 5.634, -9.657], [-7.822, 5.23, -9.615], [-1.812, 1.458, -9.61], [-5.96, 6.691, -9.607], [-3.879, 5.511, -9.626], [-1.949, 6.846, -9.55], [0.062, 4.141, -7.781], [-5.826, 8.046, -7.662], [-3.823, 4.088, -7.742], [1.938, 2.732, -7.681], [-1.848, 2.774, -7.691], [-5.774, 2.776, -7.675], [-7.662, 9.494, -7.574], [-7.778, 3.983, -7.651], [-5.781, 6.739, -5.738], [-1.912, 6.806, -5.783], [-9.615, 6.81, -5.762], [-1.915, 1.399, -5.777], [-7.726, 5.41, -5.772], [-3.828, 5.423, -5.79], [-11.541, 5.481, -5.731], [0.022, 5.451, -5.806], [-7.693, 4.08, -3.846], [-3.846, 4.08, -3.846], [-7.693, 9.519, -3.846], [0.0, 4.08, -3.846], [-5.77, 8.159, -3.846], [-5.77, 2.72, -3.846], [-9.616, 8.159, -3.846], [-1.923, 2.72, -3.846], [-5.77, 6.8, -1.923], [-1.923, 6.8, -1.923], [-9.616, 6.8, -1.923], [-1.923, 1.36, -1.923], [-7.693, 5.44, -1.923], [-3.846, 5.44, -1.923], [-11.539, 5.44, -1.923], [0.0, 5.44, -1.923], [-7.693, 4.08, 0.0], [-3.846, 4.08, 0.0], [-7.693, 9.519, 0.0], [0.0, 4.08, 0.0], [-5.77, 8.159, 0.0], [-5.77, 2.72, 0.0], [-9.616, 8.159, 0.0], [-1.923, 2.72, 0.0], [-5.77, 6.8, 1.923], [-1.923, 6.8, 1.923], [-9.616, 6.8, 1.923], [-1.923, 1.36, 1.923], [-7.693, 5.44, 1.923], [-3.846, 5.44, 1.923], [-11.539, 5.44, 1.923], [0.0, 5.44, 1.923], [-7.693, 4.08, 3.846], [-3.846, 4.08, 3.846], [-7.693, 9.519, 3.846], [0.0, 4.08, 3.846], [-5.77, 8.159, 3.846], [-5.77, 2.72, 3.846], [-9.616, 8.159, 3.846], [-1.923, 2.72, 3.846], [-5.777, 6.744, 5.753], [-1.926, 6.795, 5.777], [-9.631, 6.79, 5.756], [-1.909, 1.365, 5.761], [-7.726, 5.409, 5.784], [-3.838, 5.409, 5.79], [-11.541, 5.434, 5.748], [0.012, 5.445, 5.788], [-1.85, 2.736, 7.668], [-7.667, 9.418, 7.594], [-7.754, 4.009, 7.69], [-5.791, 2.727, 7.692], [-3.822, 4.03, 7.715], [1.906, 2.669, 7.701], [-5.781, 8.031, 7.707], [0.047, 4.117, 7.737], [-1.824, 1.363, 9.542], [-5.861, 6.568, 9.592], [-2.0, 6.841, 9.615], [0.015, 5.611, 9.592], [-3.833, 5.342, 9.661], [-7.824, 5.214, 9.718], [-7.917, 10.382, 9.682], [-9.569, 6.861, 9.714], [-7.687, 8.117, 10.924], [-0.013, 1.361, 11.172], [-2.087, 7.725, 11.823], [-3.601, 4.416, 11.867], [-7.703, 4.087, 11.899], [0.313, 5.315, 11.886], [-5.837, 6.863, 11.977], [-1.694, 2.826, 12.088], [-9.584, 7.669, 12.1], [-7.761, 10.091, 12.103], [-5.612, 4.675, 13.14], [-3.812, 2.149, 12.895], [-7.992, 6.261, 13.18], [-3.87, 7.236, 13.395], [-5.994, 9.017, 13.153], [-1.756, 5.427, 13.026], [0.324, 3.405, 13.247], [2.12, 5.74, 13.317], [-10.62, 6.097, 14.329], [-8.666, 8.802, 14.56], [-1.552, 7.789, 14.872], [-3.442, 5.078, 14.912], [-6.122, 6.898, 14.836], [-1.732, 2.429, 14.998], [-7.982, 4.169, 14.828], [0.182, 5.172, 15.157], [-8.459, 6.494, 16.3], [0.695, 2.667, 16.164], [-1.552, 5.92, 16.922], [-4.041, 7.466, 16.525], [-6.475, 9.29, 16.285], [2.67, 5.476, 16.208], [-3.472, 3.147, 16.85], [-5.951, 4.763, 16.522], [-9.099, 8.905, 18.123], [0.933, 6.326, 18.143], [-1.878, 8.101, 18.225], [-8.34, 4.406, 18.048], [-10.988, 6.17, 18.156], [-1.013, 3.575, 18.095], [-3.795, 5.354, 18.217], [-6.431, 7.127, 18.02], [-8.624, 6.575, 19.52], [0.807, 4.325, 20.083], [-1.684, 5.939, 19.927], [-4.213, 7.664, 19.671], [-6.719, 9.266, 19.508], [2.746, 7.071, 20.111], [-3.605, 3.21, 19.894], [-6.124, 4.956, 19.669], [-8.348, 10.173, 21.468], [0.537, 6.487, 21.569], [-2.103, 8.222, 21.374], [-8.752, 4.573, 21.486], [-10.273, 7.458, 21.482], [-1.395, 3.788, 21.595], [-4.03, 5.52, 21.361], [-6.835, 7.307, 21.504], [-8.548, 8.222, 23.426], [0.593, 4.423, 23.358], [-1.914, 6.103, 23.083], [-4.366, 7.703, 22.731], [-6.605, 10.949, 23.41], [2.552, 7.139, 23.325], [-3.78, 3.424, 23.01], [-6.268, 4.984, 22.678]]}}, {"contact_face": "(110)", "contact_strains_percent": [-3.5, -3.5], "area_angstrom2": 41.8, "formula": "Hf17Rh21Si56", "electron_barrier_eV": 0.43, "hole_barrier_eV": 0.69, "interface_energy_J_per_m2": -0.2, "k_mesh": [6, 4, 1], "largest_force_eV_per_angstrom": 0.109, "relaxation_settled": true, "thickest_mixed_layer_angstrom": 3.2, "contact_atoms": 38, "contact_atoms_over_3.6_angstrom_from_the_semiconductors": 18, "structure_from_the_learned_potential": {"lattice_angstrom": [[0.0, 5.44, 0.0], [-7.693, 0.0, 0.0], [3.273, -0.533, 40.609]], "species": ["Rh", "Hf", "Rh", "Hf", "Hf", "Rh", "Si", "Si", "Si", "Rh", "Rh", "Rh", "Hf", "Si", "Si", "Hf", "Rh", "Si", "Si", "Si", "Si", "Si", "Si", "Si", "Si", "Si", "Si", "Si", "Si", "Si", "Si", "Si", "Si", "Si", "Si", "Si", "Si", "Si", "Si", "Si", "Si", "Si", "Si", "Si", "Si", "Si", "Si", "Si", "Si", "Si", "Si", "Si", "Si", "Si", "Si", "Si", "Si", "Si", "Si", "Si", "Si", "Si", "Si", "Si", "Rh", "Rh", "Si", "Si", "Si", "Si", "Hf", "Hf", "Hf", "Rh", "Rh", "Rh", "Rh", "Rh", "Rh", "Hf", "Hf", "Hf", "Rh", "Rh", "Rh", "Hf", "Hf", "Hf", "Rh", "Rh", "Rh", "Hf", "Hf", "Hf"], "cartesian_positions_angstrom": [[-4.544, 2.903, -17.135], [-1.598, 1.84, -17.409], [-2.162, 4.576, -17.172], [-7.159, 4.294, -17.008], [-4.502, 0.278, -16.603], [-6.887, 1.508, -16.146], [-1.2, 0.39, -15.103], [-5.355, 3.152, -14.931], [-1.274, 3.426, -15.146], [-3.036, 1.844, -14.695], [-3.368, 4.551, -14.431], [-6.947, 4.857, -14.078], [-7.426, 2.104, -13.365], [-4.979, 0.94, -13.583], [-3.311, 2.969, -12.559], [-2.142, 0.249, -12.196], [-4.795, 4.689, -11.936], [-7.24, 4.412, -11.694], [-5.497, 2.403, -11.529], [-1.37, 2.803, -11.331], [-3.916, 5.354, -9.793], [-7.647, 0.023, -9.602], [-1.911, 1.34, -9.563], [-5.713, 1.363, -9.47], [-3.817, 4.099, -7.765], [-0.009, 4.057, -7.708], [-1.938, 2.703, -7.655], [-5.748, 2.773, -7.636], [-5.76, 1.358, -5.762], [-1.926, 1.346, -5.746], [-3.841, -0.01, -5.797], [0.0, -0.002, -5.781], [-3.846, 4.08, -3.846], [0.0, 4.08, -3.846], [-1.923, 2.72, -3.846], [-5.77, 2.72, -3.846], [-1.923, 1.36, -1.923], [-5.77, 1.36, -1.923], [0.0, 0.0, -1.923], [-3.846, 0.0, -1.923], [0.0, 4.08, 0.0], [-3.846, 4.08, 0.0], [-5.77, 2.72, 0.0], [-1.923, 2.72, 0.0], [-5.77, 1.36, 1.923], [-1.923, 1.36, 1.923], [-3.846, 0.0, 1.923], [0.0, 0.0, 1.923], [-3.846, 4.08, 3.846], [0.0, 4.08, 3.846], [-1.923, 2.72, 3.846], [-5.77, 2.72, 3.846], [-1.927, 1.362, 5.78], [-5.773, 1.367, 5.785], [-0.002, 0.011, 5.748], [-3.853, 0.013, 5.759], [-7.696, 4.051, 7.626], [-3.855, 4.05, 7.643], [-1.933, 2.718, 7.714], [-5.774, 2.711, 7.731], [-0.019, 5.405, 9.511], [-3.834, 5.35, 9.566], [-1.959, 1.397, 9.661], [-5.762, 1.374, 9.675], [-7.667, 1.504, 11.362], [-3.882, 1.474, 11.431], [-7.598, 4.3, 11.549], [-3.786, 4.466, 11.734], [-5.722, 2.939, 11.8], [-1.901, 2.787, 11.832], [-1.435, 4.769, 13.703], [-6.442, 0.962, 13.674], [-3.887, 2.779, 13.872], [-1.275, 1.964, 14.073], [-3.953, 5.536, 14.059], [-6.518, 3.748, 14.087], [-0.07, 0.124, 16.084], [-2.641, 3.787, 16.11], [-5.23, 1.909, 16.17], [-0.129, 2.869, 16.288], [-5.198, 4.656, 16.285], [-2.601, 1.03, 16.385], [-1.496, 1.885, 19.138], [-6.518, 3.764, 18.529], [-3.954, 0.111, 18.754], [-1.422, 4.66, 18.787], [-6.683, 1.038, 18.604], [-3.916, 2.817, 18.646], [-0.252, 0.307, 21.416], [-5.359, 1.939, 20.704], [-2.752, 3.856, 21.124], [-0.175, 3.022, 21.176], [-5.342, 4.647, 20.942], [-2.896, 1.137, 21.572]]}, "structure_relaxed_in_r2scan": {"lattice_angstrom": [[0.0, 5.44, 0.0], [-7.693, 0.0, 0.0], [3.201, -0.538, 40.665]], "species": ["Rh", "Hf", "Rh", "Hf", "Hf", "Rh", "Si", "Si", "Si", "Rh", "Rh", "Rh", "Hf", "Si", "Si", "Hf", "Rh", "Si", "Si", "Si", "Si", "Si", "Si", "Si", "Si", "Si", "Si", "Si", "Si", "Si", "Si", "Si", "Si", "Si", "Si", "Si", "Si", "Si", "Si", "Si", "Si", "Si", "Si", "Si", "Si", "Si", "Si", "Si", "Si", "Si", "Si", "Si", "Si", "Si", "Si", "Si", "Si", "Si", "Si", "Si", "Si", "Si", "Si", "Si", "Rh", "Rh", "Si", "Si", "Si", "Si", "Hf", "Hf", "Hf", "Rh", "Rh", "Rh", "Rh", "Rh", "Rh", "Hf", "Hf", "Hf", "Rh", "Rh", "Rh", "Hf", "Hf", "Hf", "Rh", "Rh", "Rh", "Hf", "Hf", "Hf"], "cartesian_positions_angstrom": [[-4.548, 2.9, -17.129], [-1.623, 1.852, -17.443], [-2.181, 4.606, -17.132], [-7.156, 4.272, -17.028], [-4.502, 0.304, -16.567], [-6.918, 1.511, -16.221], [-1.186, 0.417, -15.127], [-5.354, 3.195, -14.93], [-1.27, 3.408, -15.188], [-3.007, 1.843, -14.658], [-3.312, 4.53, -14.428], [-7.002, 4.865, -14.058], [-7.408, 2.16, -13.38], [-4.978, 0.933, -13.562], [-3.304, 2.931, -12.529], [-2.133, 0.234, -12.234], [-4.808, 4.638, -11.972], [-7.229, 4.402, -11.682], [-5.482, 2.373, -11.526], [-1.363, 2.771, -11.3], [-3.941, 5.345, -9.839], [-7.651, 0.011, -9.593], [-1.908, 1.327, -9.539], [-5.723, 1.356, -9.465], [-3.818, 4.112, -7.79], [-0.02, 4.052, -7.7], [-1.953, 2.698, -7.642], [-5.75, 2.775, -7.637], [-5.765, 1.36, -5.763], [-1.933, 1.345, -5.74], [-3.844, -0.012, -5.806], [-0.008, -0.002, -5.782], [-3.846, 4.08, -3.846], [0.0, 4.08, -3.846], [-1.923, 2.72, -3.846], [-5.77, 2.72, -3.846], [-1.923, 1.36, -1.923], [-5.77, 1.36, -1.923], [0.0, 0.0, -1.923], [-3.846, 0.0, -1.923], [0.0, 4.08, 0.0], [-3.846, 4.08, 0.0], [-5.77, 2.72, 0.0], [-1.923, 2.72, 0.0], [-5.77, 1.36, 1.923], [-1.923, 1.36, 1.923], [-3.846, 0.0, 1.923], [0.0, 0.0, 1.923], [-3.846, 4.08, 3.846], [0.0, 4.08, 3.846], [-1.923, 2.72, 3.846], [-5.77, 2.72, 3.846], [-1.925, 1.364, 5.78], [-5.771, 1.376, 5.791], [0.002, 0.014, 5.742], [-3.851, 0.012, 5.763], [-7.7, 4.063, 7.616], [-3.846, 4.057, 7.649], [-1.928, 2.713, 7.721], [-5.773, 2.717, 7.75], [-0.019, 5.436, 9.479], [-3.819, 5.349, 9.578], [-1.961, 1.419, 9.679], [-5.756, 1.354, 9.672], [-7.64, 1.444, 11.401], [-3.93, 1.476, 11.407], [-7.593, 4.293, 11.488], [-3.772, 4.466, 11.742], [-5.726, 2.966, 11.83], [-1.892, 2.778, 11.796], [-1.376, 4.761, 13.686], [-6.369, 0.942, 13.688], [-3.851, 2.796, 13.897], [-1.248, 1.944, 14.042], [-3.869, 5.586, 14.077], [-6.517, 3.742, 14.098], [-0.006, 0.136, 16.085], [-2.603, 3.769, 16.121], [-5.137, 1.912, 16.185], [-0.085, 2.875, 16.276], [-5.148, 4.68, 16.312], [-2.519, 1.025, 16.432], [-1.565, 1.847, 19.245], [-6.478, 3.781, 18.496], [-3.987, 0.101, 18.787], [-1.402, 4.596, 18.837], [-6.749, 1.066, 18.613], [-3.931, 2.806, 18.659], [-0.341, 0.253, 21.447], [-5.394, 1.941, 20.75], [-2.876, 3.842, 21.126], [-0.238, 2.995, 21.245], [-5.446, 4.672, 20.938], [-2.936, 1.122, 21.596]]}}, {"contact_face": "(110)", "contact_strains_percent": [2.4, 2.4], "area_angstrom2": 62.8, "formula": "Hf23Rh26Si75", "electron_barrier_eV": 0.37, "hole_barrier_eV": 0.75, "interface_energy_J_per_m2": 0.29, "rough_electron_barriers_at_the_semiconductors_upper_and_lower_faces_from_the_field_in_its_middle_eV": [0.44, 0.31], "depth_of_the_deepest_atom_whose_bonding_differs_from_the_bulks_angstrom": 3.9, "k_mesh": [4, 4, 1], "largest_force_eV_per_angstrom": 0.14, "relaxation_settled": true, "thickest_mixed_layer_angstrom": 2.8, "contact_atoms": 49, "contact_atoms_over_3.6_angstrom_from_the_semiconductors": 24, "structure_from_the_learned_potential": {"lattice_angstrom": [[3.846, 5.44, 0.0], [-7.693, 5.44, 0.0], [-1.622, -1.266, 36.579]], "species": ["Rh", "Rh", "Hf", "Hf", "Hf", "Hf", "Rh", "Rh", "Si", "Rh", "Rh", "Rh", "Si", "Hf", "Rh", "Hf", "Si", "Rh", "Hf", "Si", "Si", "Si", "Si", "Si", "Si", "Si", "Si", "Si", "Si", "Si", "Si", "Si", "Si", "Si", "Si", "Si", "Si", "Si", "Si", "Si", "Si", "Si", "Si", "Si", "Si", "Si", "Si", "Si", "Si", "Si", "Si", "Si", "Si", "Si", "Si", "Si", "Si", "Si", "Si", "Si", "Si", "Si", "Si", "Si", "Si", "Si", "Si", "Si", "Si", "Si", "Si", "Si", "Si", "Si", "Si", "Si", "Si", "Si", "Si", "Si", "Si", "Si", "Si", "Si", "Si", "Rh", "Si", "Si", "Si", "Si", "Si", "Si", "Hf", "Hf", "Rh", "Rh", "Hf", "Hf", "Rh", "Rh", "Rh", "Rh", "Rh", "Rh", "Hf", "Hf", "Hf", "Hf", "Hf", "Rh", "Hf", "Rh", "Hf", "Rh", "Hf", "Rh", "Hf", "Rh", "Hf", "Rh", "Hf", "Rh", "Hf", "Rh"], "cartesian_positions_angstrom": [[-3.074, 4.536, -14.204], [0.803, 1.788, -14.264], [-5.79, 4.729, -14.047], [-0.333, 4.475, -14.026], [-3.822, 7.39, -14.12], [-2.135, 1.759, -14.126], [-1.123, 7.124, -14.093], [3.107, 4.814, -14.028], [1.84, 3.32, -12.707], [1.025, 5.611, -12.065], [-2.915, 8.744, -12.008], [-2.413, 2.967, -11.821], [-4.481, 4.188, -11.721], [-2.089, 5.894, -11.664], [-4.923, 6.736, -11.779], [0.006, 0.998, -11.706], [-0.321, 3.733, -11.208], [-0.87, 7.784, -10.091], [2.235, 3.869, -10.082], [-2.212, 1.59, -9.865], [-3.26, 7.67, -9.899], [-0.215, 5.489, -9.62], [-3.93, 5.342, -9.619], [-5.827, 6.681, -9.455], [-0.208, 0.398, -9.122], [-1.839, 8.156, -7.823], [-1.883, 2.673, -7.745], [-0.035, 4.128, -7.693], [-3.775, 4.06, -7.662], [-3.826, 9.475, -7.643], [1.878, 2.741, -7.597], [-1.916, 6.829, -5.834], [-5.774, 6.763, -5.737], [-1.914, 1.366, -5.785], [-3.822, 5.454, -5.768], [-0.017, -0.008, -5.743], [0.001, 5.465, -5.76], [-3.846, 4.08, -3.846], [-3.846, 9.519, -3.846], [0.0, 4.08, -3.846], [-1.923, 8.159, -3.846], [1.923, 2.72, -3.846], [-1.923, 2.72, -3.846], [-1.923, 6.8, -1.923], [-5.77, 6.8, -1.923], [-1.923, 1.36, -1.923], [-3.846, 5.44, -1.923], [0.0, 0.0, -1.923], [0.0, 5.44, -1.923], [-3.846, 4.08, 0.0], [-3.846, 9.519, 0.0], [0.0, 4.08, 0.0], [-1.923, 8.159, 0.0], [1.923, 2.72, 0.0], [-1.923, 2.72, 0.0], [-1.923, 6.8, 1.923], [-5.77, 6.8, 1.923], [-1.923, 1.36, 1.923], [-3.846, 5.44, 1.923], [0.0, 0.0, 1.923], [0.0, 5.44, 1.923], [-3.846, 4.08, 3.846], [-3.846, 9.519, 3.846], [0.0, 4.08, 3.846], [-1.923, 8.159, 3.846], [1.923, 2.72, 3.846], [-1.923, 2.72, 3.846], [-1.927, 6.796, 5.791], [-5.767, 6.809, 5.782], [-1.932, 1.344, 5.745], [-3.856, 5.439, 5.776], [0.004, 0.006, 5.759], [-0.008, 5.429, 5.773], [-1.951, 2.73, 7.631], [-3.834, 9.512, 7.668], [-0.016, 4.056, 7.69], [-3.874, 4.074, 7.7], [-5.761, 8.176, 7.712], [-1.936, 8.141, 7.742], [1.887, 6.733, 9.479], [-7.596, 5.52, 9.511], [-0.062, 5.405, 9.612], [-3.859, 5.403, 9.647], [-1.941, 6.812, 9.722], [-5.698, 6.885, 9.719], [-6.048, 4.423, 11.28], [-1.905, 2.423, 11.487], [1.956, 2.987, 11.538], [-0.142, 4.044, 11.566], [3.187, 5.04, 11.67], [-3.636, 4.354, 11.762], [-1.995, 7.491, 12.009], [-5.909, 6.12, 13.278], [0.081, 6.263, 13.382], [-1.138, 1.008, 13.523], [-3.279, 6.033, 13.554], [-3.855, 8.771, 13.527], [-1.88, 3.695, 13.748], [-4.804, 3.555, 13.731], [0.926, 3.371, 13.781], [-6.763, 4.917, 15.653], [0.838, 7.511, 15.713], [-4.856, 7.434, 15.76], [-0.734, 4.904, 15.817], [2.006, 4.836, 15.73], [-1.934, 7.412, 15.69], [0.024, 2.063, 15.81], [-3.948, 4.778, 15.91], [-1.846, 3.385, 17.968], [-2.802, 6.186, 17.991], [-5.691, 6.146, 18.084], [1.016, 3.355, 18.008], [0.115, 6.103, 18.032], [-4.746, 3.207, 18.05], [-3.724, 8.85, 17.918], [-0.742, 0.723, 18.092], [0.164, 2.068, 20.363], [-0.96, 4.601, 20.246], [-3.732, 4.674, 20.217], [-4.639, 7.587, 20.228], [2.074, 4.732, 20.166], [-2.679, 1.978, 20.22], [-1.821, 7.381, 20.267], [-6.556, 4.654, 20.21]]}, "structure_relaxed_in_r2scan": {"lattice_angstrom": [[3.846, 5.44, 0.0], [-7.693, 5.44, 0.0], [-1.1, -1.764, 36.539]], "species": ["Rh", "Rh", "Hf", "Hf", "Hf", "Hf", "Rh", "Rh", "Si", "Rh", "Rh", "Rh", "Si", "Hf", "Rh", "Hf", "Si", "Rh", "Hf", "Si", "Si", "Si", "Si", "Si", "Si", "Si", "Si", "Si", "Si", "Si", "Si", "Si", "Si", "Si", "Si", "Si", "Si", "Si", "Si", "Si", "Si", "Si", "Si", "Si", "Si", "Si", "Si", "Si", "Si", "Si", "Si", "Si", "Si", "Si", "Si", "Si", "Si", "Si", "Si", "Si", "Si", "Si", "Si", "Si", "Si", "Si", "Si", "Si", "Si", "Si", "Si", "Si", "Si", "Si", "Si", "Si", "Si", "Si", "Si", "Si", "Si", "Si", "Si", "Si", "Si", "Rh", "Si", "Si", "Si", "Si", "Si", "Si", "Hf", "Hf", "Rh", "Rh", "Hf", "Hf", "Rh", "Rh", "Rh", "Rh", "Rh", "Rh", "Hf", "Hf", "Hf", "Hf", "Hf", "Rh", "Hf", "Rh", "Hf", "Rh", "Hf", "Rh", "Hf", "Rh", "Hf", "Rh", "Hf", "Rh", "Hf", "Rh"], "cartesian_positions_angstrom": [[-3.151, 4.612, -13.922], [0.568, 2.28, -14.237], [-5.814, 5.316, -13.996], [-0.419, 4.913, -14.005], [-3.818, 7.94, -14.137], [-2.193, 2.087, -13.936], [-1.192, 7.607, -13.97], [3.12, 5.154, -14.0], [1.788, 3.689, -12.7], [0.953, 5.846, -11.973], [-2.942, 9.181, -11.852], [-2.466, 3.14, -11.478], [-4.492, 4.37, -11.8], [-2.069, 6.129, -11.657], [-4.898, 7.084, -11.926], [0.023, 1.321, -11.645], [-0.368, 3.984, -11.18], [-0.999, 8.046, -9.949], [2.034, 3.956, -9.959], [-2.054, 1.488, -9.767], [-3.376, 7.682, -9.961], [-0.272, 5.744, -9.546], [-3.7, 5.238, -9.656], [-5.637, 6.715, -9.531], [0.573, -0.509, -9.73], [-1.903, 8.138, -7.733], [-1.882, 2.658, -7.712], [-0.069, 4.157, -7.719], [-3.787, 4.006, -7.663], [-3.842, 9.453, -7.627], [1.831, 2.708, -7.591], [-1.898, 6.798, -5.798], [-5.773, 6.753, -5.719], [-1.912, 1.363, -5.764], [-3.813, 5.436, -5.782], [-0.023, 0.0, -5.755], [0.014, 5.441, -5.756], [-3.846, 4.08, -3.846], [-3.846, 9.519, -3.846], [0.0, 4.08, -3.846], [-1.923, 8.159, -3.846], [1.923, 2.72, -3.846], [-1.923, 2.72, -3.846], [-1.923, 6.8, -1.923], [-5.77, 6.8, -1.923], [-1.923, 1.36, -1.923], [-3.846, 5.44, -1.923], [0.0, 0.0, -1.923], [0.0, 5.44, -1.923], [-3.846, 4.08, 0.0], [-3.846, 9.519, 0.0], [0.0, 4.08, 0.0], [-1.923, 8.159, 0.0], [1.923, 2.72, 0.0], [-1.923, 2.72, 0.0], [-1.923, 6.8, 1.923], [-5.77, 6.8, 1.923], [-1.923, 1.36, 1.923], [-3.846, 5.44, 1.923], [0.0, 0.0, 1.923], [0.0, 5.44, 1.923], [-3.846, 4.08, 3.846], [-3.846, 9.519, 3.846], [0.0, 4.08, 3.846], [-1.923, 8.159, 3.846], [1.923, 2.72, 3.846], [-1.923, 2.72, 3.846], [-1.94, 6.795, 5.793], [-5.78, 6.814, 5.785], [-1.944, 1.349, 5.743], [-3.875, 5.441, 5.772], [-0.007, 0.006, 5.758], [-0.018, 5.429, 5.768], [-1.981, 2.76, 7.607], [-3.849, 9.507, 7.658], [-0.028, 4.066, 7.688], [-3.91, 4.082, 7.692], [-5.778, 8.171, 7.727], [-1.962, 8.12, 7.757], [1.834, 6.784, 9.441], [-7.688, 5.547, 9.471], [-0.096, 5.421, 9.608], [-3.903, 5.362, 9.676], [-1.994, 6.811, 9.764], [-5.743, 6.865, 9.723], [-5.799, 4.448, 11.128], [-1.835, 2.386, 11.483], [2.037, 2.964, 11.571], [-0.077, 4.043, 11.517], [3.396, 4.888, 11.643], [-3.579, 4.211, 11.866], [-1.891, 7.52, 12.065], [-5.785, 6.104, 13.168], [0.138, 6.306, 13.392], [-1.098, 0.84, 13.45], [-3.157, 5.967, 13.572], [-3.716, 8.729, 13.641], [-1.764, 3.643, 13.765], [-4.822, 3.648, 13.872], [1.034, 3.664, 13.742], [-6.514, 5.03, 15.8], [1.109, 7.444, 15.761], [-4.771, 7.414, 15.73], [-0.555, 4.953, 15.86], [2.256, 4.843, 15.772], [-1.743, 7.397, 15.739], [0.241, 2.101, 15.704], [-3.735, 4.782, 15.95], [-1.575, 3.375, 17.966], [-2.38, 6.148, 18.106], [-5.336, 6.238, 18.107], [1.27, 3.346, 18.017], [0.399, 6.063, 18.063], [-4.433, 3.122, 18.094], [-3.36, 8.902, 17.883], [-0.448, 0.829, 18.07], [0.549, 2.043, 20.397], [-0.634, 4.542, 20.268], [-3.431, 4.584, 20.276], [-4.121, 7.726, 20.188], [2.437, 4.715, 20.147], [-2.369, 1.951, 20.235], [-1.464, 7.322, 20.377], [-6.214, 4.776, 20.181]]}}], "notes_on_the_results": {"notes": ["in 3 of its 4 cells the two crystals have mixed, so the interface isn't abrupt: the barrier there is that of the mixed layer found, and not of the contact's own crystal and face, and the interface energy includes the heat of that reaction, as far as this thin cell and short search let it go", "the search could add or remove atoms at the chemical potentials given, as if from a reservoir, and the interface energy includes what that gained; had the two crystals been their only source, with pure elements left over, the same cells would give 0.70 J/m², or less if those elements reacted in turn"]}, "run_times": ["structure search with the learned potential PET-MAD, 5 runs (94 to 180 atoms): 600 to 803 s each on 16 vCPUs (AMD EPYC).", "r²SCAN relaxation in our DFT code, 4 runs (94 to 180 atoms): 105 to 1,908 s each on 16 vCPUs (AMD EPYC, Intel Xeon).", "r²SCAN single point in our DFT code (142 atoms): 712 s on 16 vCPUs (AMD EPYC).", "r²SCAN single point in our DFT code, 3 runs (94 to 180 atoms): 112 to 307 s each on 16 vCPUs (AMD EPYC, Intel Xeon)."]}